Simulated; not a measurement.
{"material": "amorphous SiO₂/largely crystalline HfO₂ with an oxide layer of 75% Al and 25% Ac", "family": "dipole layers between amorphous silica and largely crystalline hafnia", "design": {"dopant": "Ac", "codopant": "Al", "share": 75}, "added_cations_1e14_per_cm2": {"Ac": 1.81, "Al": 5.44}, "method": "Learned potentials made this structure. NEP89 quenched the two films, and PET-MAD relaxed them, and then, with every mass set to 25 u, melted the middle of the stack at 5000 K, held it at 3200 K for 4.5 ps, cooled it to 1400 K in 9 ps and then to 100 K, and relaxed it. r²SCAN at 500 eV (PAW, Γ point, dipole correction) then relaxed it for up to 12 steps, towards 0.12 eV/Å. Atoms tagged 0 stayed where the potentials put them, and those tagged 2 moved as one body. The undoped stacks' and crystalline oxides' values were calculated beforehand in the DFT code, with the same PAW files. A threshold shift is the vacuum step of a blank, which is the same stack with a layer of HfO₂, less this stack's.", "check_against_measurements": "This method missed its check: for six elements, differences between mean shifts were 0.32 V off, where 0.25 was allowed and predicting no change gives 0.44. That supports a large change's direction, and not its size. The other quantities are unchecked. No measured shift was compared for Ac. Measured with Al alone, in other stacks: +40 mV for each 10¹⁴/cm² (Suarez-Segovia et al., IEEE Electron Device Letters), and +0.12 V for 0.56 nm of its oxide (Zheng et al., IEEE Transactions on Electron Devices, 2022).", "limits": "There is no silicon channel, gate metal or fixed charge, and the layer was put at the interface by hand. The potentials have no explicit long-range electrostatics. PET-MAD's energies favour large dipoles more than r²SCAN's do, so it probably exaggerates differences between layers. The slab's free faces can set its gap. The melt's height is fixed by an assumed volume for each oxide, which the added thickness mostly repeats.", "note": "This is one small glass. Its step scatters from glass to glass by 0.6 to 1.2 V, depending on the layer, so only the mean of many is a prediction. A state's shares are as the DFT code divides it among the atoms, and another division would give other shares.", "zero_of_the_shifts": "The blank only adds HfO₂ to HfO₂, which should shift nothing, yet its vacuum step lies 0.26 ± 0.05 V from that of the stack with no layer, for an unknown cause. So the zero of these shifts is unsure by about that much, and those from the blank were mostly more negative than the measured ones. This layer's mean shift is negative from the blank and positive from the stack with no layer, so the calculation doesn't show which way it moves a threshold.", "threshold_shift_of_all_cells_V": {"mean": -0.082, "standard_error": 0.082, "cells": 128, "mean_from_the_stack_with_no_layer": 0.183}, "r2SCAN": {"vacuum_step_hafnia_less_silica_eV": -1.063, "slab_gap_eV": 4.194, "highest_filled_state_shares": {"O": 0.94, "Si": 0.0, "Hf": 0.05, "Ac": 0.0, "Al": 0.0}, "lowest_empty_state_shares": {"O": 0.55, "Si": 0.02, "Hf": 0.37, "Ac": 0.02, "Al": 0.03}, "threshold_shift_V": -0.214, "largest_force_left_eV_per_angstrom": 0.087, "dopants": {"Ac": {"effective_coordination_number": 5.0, "oxygen_bond_angstrom": 2.457, "share_of_its_oxygens_on_Si": 0.56, "share_of_its_oxygens_on_Hf": 0.33}, "Al": {"effective_coordination_number": 4.21, "oxygen_bond_angstrom": 1.773, "share_of_its_oxygens_on_Si": 0.24, "share_of_its_oxygens_on_Hf": 0.71}}, "Si_O_Si_bridges": 43, "oxygens_on_one_Si": 10, "O_O_bonds": 0}, "structure_from_the_learned_potentials": {"cell_angstrom": [10.5, 10.5, 29.0], "elements": "O O O O O O Si O Si Si Si O O O O O Si Si Si O O O O O O Si Si Si O O O Si O O O O Si O O O O Si O O O O Si Si O O Si Si O O Si O O O O O Si Si Si Si O O O Si O O O Si O O Hf O O Hf Hf Hf O O O Hf O O O O Hf O O O Hf O O Hf O O O O Hf O Hf O O Hf O O O O O O Hf Hf Hf O Hf Hf O O O Hf Hf O Hf O O O Hf O Hf O O O O O O O O Hf Hf O O Hf O O Ac O O Al O O Ac O O Al Al Al Al Al O O O O", "tags": "01000110010010111010110110011101111010000110111101110000110000011010101022221112112112212212212122211122122221112211111112221112121121212122221111111111111111111111", "positions_angstrom": [[2.609, 7.785, 8.379], [9.629, 3.406, 12.731], [5.663, 5.964, 8.596], [4.306, 8.141, 6.431], [8.296, 1.01, 6.268], [8.826, 8.495, 11.517], [8.334, 10.014, 11.245], [8.242, 5.737, 7.591], [5.286, 4.387, 8.53], [9.1, 4.34, 11.561], [10.488, 8.053, 6.545], [6.395, 3.799, 7.521], [3.054, 2.306, 11.651], [2.153, 3.563, 5.811], [5.472, 3.493, 9.865], [1.352, 9.976, 9.209], [2.966, 3.925, 11.464], [8.825, 5.439, 6.105], [1.306, 8.354, 9.174], [3.838, 4.085, 7.868], [4.883, 0.779, 10.511], [2.146, 4.479, 12.731], [0.274, 1.742, 6.101], [7.149, 10.018, 10.123], [5.846, 6.164, 14.932], [6.728, 1.001, 6.598], [0.624, 3.317, 6.345], [3.792, 0.835, 11.697], [7.613, 6.856, 9.958], [9.701, 0.286, 10.811], [6.477, 1.127, 8.226], [5.851, 0.156, 9.371], [2.842, 6.429, 16.321], [7.188, 6.876, 12.769], [4.497, 4.614, 11.772], [6.797, 8.0, 7.615], [0.76, 3.525, 9.495], [1.538, 8.068, 6.027], [9.853, 0.628, 8.295], [2.889, 5.972, 6.356], [6.051, 10.086, 6.174], [1.838, 8.866, 12.134], [0.984, 1.967, 9.879], [4.785, 4.361, 5.451], [6.066, 2.589, 12.448], [2.109, 4.255, 10.123], [5.391, 2.008, 13.822], [0.236, 0.573, 9.602], [9.567, 6.902, 5.807], [9.868, 4.011, 10.156], [7.064, 7.135, 14.374], [8.22, 7.018, 11.459], [9.976, 4.324, 5.775], [4.895, 9.647, 8.495], [7.15, 6.618, 8.408], [6.222, 2.207, 5.614], [4.397, 0.844, 13.214], [1.289, 8.045, 10.782], [7.487, 4.775, 5.342], [0.604, 3.731, 7.899], [3.409, 4.463, 6.334], [5.507, 8.925, 7.177], [6.265, 3.812, 5.9], [5.942, 3.782, 11.385], [2.754, 10.126, 11.592], [0.049, 7.833, 8.197], [7.441, 4.373, 11.327], [2.859, 7.511, 6.795], [9.373, 5.939, 11.782], [9.984, 9.557, 6.196], [7.776, 0.088, 12.621], [9.77, 0.587, 6.688], [8.851, 3.643, 21.644], [1.858, 8.894, 21.651], [7.102, 10.307, 22.129], [3.602, 1.248, 23.658], [8.192, 8.04, 17.893], [7.601, 1.36, 16.92], [1.756, 3.484, 19.577], [5.353, 2.395, 23.232], [6.823, 8.687, 14.652], [2.485, 4.016, 15.575], [3.607, 8.939, 23.609], [0.376, 1.038, 18.003], [10.478, 7.783, 19.472], [1.855, 6.172, 21.841], [7.104, 6.498, 23.654], [8.957, 0.165, 18.034], [7.103, 5.057, 22.128], [1.854, 3.644, 21.647], [4.213, 8.486, 18.159], [5.357, 3.641, 21.645], [3.603, 10.307, 22.133], [1.842, 10.019, 17.842], [8.853, 8.892, 21.648], [6.223, 8.694, 18.29], [0.105, 6.498, 23.656], [5.352, 0.92, 21.844], [7.104, 1.249, 23.654], [9.494, 2.468, 17.185], [9.034, 9.158, 19.473], [1.871, 4.82, 18.108], [8.853, 2.395, 23.229], [3.605, 3.69, 23.603], [0.164, 6.317, 17.234], [1.856, 7.643, 23.234], [1.854, 0.922, 21.843], [0.103, 1.25, 23.656], [3.606, 6.496, 23.654], [2.195, 1.958, 18.439], [8.14, 6.499, 15.498], [10.461, 2.481, 19.52], [0.104, 10.308, 22.132], [3.604, 5.057, 22.128], [10.421, 10.0, 14.877], [4.664, 1.869, 19.22], [5.436, 3.562, 19.511], [6.646, 5.196, 16.611], [7.075, 9.499, 19.882], [0.079, 4.962, 19.951], [7.232, 2.557, 18.613], [5.354, 7.644, 23.23], [1.854, 2.394, 23.232], [0.103, 8.94, 23.607], [3.793, 0.493, 18.081], [6.092, 10.491, 17.426], [10.192, 8.407, 15.804], [8.854, 0.919, 21.841], [1.898, 8.973, 19.548], [5.352, 8.892, 21.645], [3.776, 6.367, 18.061], [5.862, 6.575, 17.908], [5.354, 6.169, 21.839], [2.326, 7.022, 19.262], [7.101, 8.94, 23.604], [6.347, 1.184, 14.84], [7.104, 3.691, 23.606], [3.404, 10.182, 20.033], [0.101, 3.691, 23.603], [0.104, 5.059, 22.129], [8.854, 7.644, 23.233], [8.855, 6.171, 21.842], [8.621, 0.303, 15.272], [8.763, 3.703, 19.368], [8.476, 4.964, 17.68], [7.477, 3.445, 15.897], [3.586, 5.99, 13.983], [2.681, 7.832, 13.01], [4.741, 3.298, 14.536], [9.281, 7.261, 16.702], [7.115, 4.707, 20.041], [3.745, 4.708, 19.85], [0.989, 2.76, 13.985], [4.896, 4.249, 17.303], [0.032, 4.44, 15.458], [0.71, 6.274, 18.914], [7.275, 10.317, 14.228], [1.396, 5.207, 16.428], [3.939, 3.186, 16.118], [9.14, 3.937, 16.334], [3.869, 1.513, 16.416], [0.229, 10.288, 19.931], [0.723, 9.624, 13.09], [0.772, 0.966, 15.849]]}, "structure_after_r2SCAN": {"cell_angstrom": [10.5, 10.5, 29.0], "elements": "O O O O O O Si O Si Si Si O O O O O Si Si Si O O O O O O Si Si Si O O O Si O O O O Si O O O O Si O O O O Si Si O O Si Si O O Si O O O O O Si Si Si Si O O O Si O O O Si O O Hf O O Hf Hf Hf O O O Hf O O O O Hf O O O Hf O O Hf O O O O Hf O Hf O O Hf O O O O O O Hf Hf Hf O Hf Hf O O O Hf Hf O Hf O O O Hf O Hf O O O O O O O O Hf Hf O O Hf O O Ac O O Al O O Ac O O Al Al Al Al Al O O O O", "tags": "01000110010010111010110110011101111010000110111101110000110000011010101022221112112112212212212122211122122221112211111112221112121121212122221111111111111111111111", "positions_angstrom": [[2.609, 7.785, 8.379], [9.536, 3.323, 12.677], [5.663, 5.964, 8.596], [4.306, 8.141, 6.431], [8.296, 1.01, 6.268], [8.863, 8.466, 11.475], [8.348, 9.976, 11.213], [8.242, 5.737, 7.591], [5.286, 4.387, 8.53], [9.073, 4.316, 11.535], [10.488, 8.053, 6.545], [6.395, 3.799, 7.521], [3.075, 2.344, 11.554], [2.153, 3.563, 5.811], [5.465, 3.469, 9.84], [1.356, 9.987, 9.157], [2.965, 3.956, 11.395], [8.825, 5.439, 6.105], [1.304, 8.367, 9.157], [3.838, 4.085, 7.868], [4.912, 0.779, 10.492], [2.094, 4.49, 12.627], [0.274, 1.742, 6.101], [7.161, 9.982, 10.094], [5.764, 6.103, 14.79], [6.728, 1.001, 6.598], [0.624, 3.317, 6.345], [3.771, 0.866, 11.621], [7.642, 6.842, 9.933], [9.697, 0.275, 10.784], [6.477, 1.127, 8.226], [5.868, 0.142, 9.362], [2.732, 6.372, 16.211], [7.151, 6.873, 12.675], [4.488, 4.642, 11.71], [6.797, 8.0, 7.615], [0.758, 3.532, 9.486], [1.538, 8.068, 6.027], [9.853, 0.628, 8.295], [2.889, 5.972, 6.356], [6.051, 10.086, 6.174], [1.814, 8.947, 12.074], [0.978, 1.973, 9.882], [4.785, 4.361, 5.451], [6.045, 2.586, 12.405], [2.117, 4.277, 10.048], [5.337, 2.007, 13.763], [0.244, 0.574, 9.592], [9.567, 6.902, 5.807], [9.868, 4.02, 10.137], [6.978, 7.089, 14.275], [8.24, 6.995, 11.43], [9.976, 4.324, 5.775], [4.895, 9.647, 8.495], [7.15, 6.618, 8.408], [6.222, 2.207, 5.614], [4.34, 0.85, 13.146], [1.266, 8.075, 10.758], [7.487, 4.775, 5.342], [0.604, 3.731, 7.899], [3.409, 4.463, 6.334], [5.507, 8.925, 7.177], [6.265, 3.812, 5.9], [5.924, 3.788, 11.355], [2.692, 10.207, 11.476], [0.049, 7.833, 8.197], [7.422, 4.375, 11.274], [2.859, 7.511, 6.795], [9.369, 5.906, 11.796], [9.984, 9.557, 6.196], [7.774, 0.026, 12.592], [9.77, 0.587, 6.688], [8.773, 3.563, 21.479], [1.78, 8.814, 21.486], [7.023, 10.228, 21.965], [3.523, 1.168, 23.494], [8.091, 7.984, 17.738], [7.496, 1.295, 16.816], [1.673, 3.414, 19.424], [5.275, 2.315, 23.067], [6.691, 8.633, 14.566], [2.4, 3.959, 15.442], [3.529, 8.859, 23.445], [0.289, 0.975, 17.876], [10.389, 7.718, 19.279], [1.776, 6.092, 21.677], [7.026, 6.419, 23.489], [8.865, 0.108, 17.919], [7.025, 4.978, 21.963], [1.776, 3.564, 21.482], [4.109, 8.39, 18.043], [5.278, 3.561, 21.48], [3.524, 10.227, 21.968], [1.772, 9.957, 17.683], [8.775, 8.812, 21.483], [6.118, 8.615, 18.165], [0.026, 6.418, 23.491], [5.274, 0.84, 21.679], [7.025, 1.169, 23.489], [9.373, 2.417, 17.092], [8.946, 9.087, 19.316], [1.778, 4.741, 17.957], [8.774, 2.316, 23.064], [3.526, 3.61, 23.439], [0.076, 6.243, 17.082], [1.777, 7.563, 23.069], [1.776, 0.842, 21.678], [0.024, 1.17, 23.492], [3.527, 6.417, 23.49], [2.096, 1.902, 18.276], [8.06, 6.444, 15.366], [10.381, 2.417, 19.388], [0.025, 10.229, 21.967], [3.526, 4.978, 21.963], [10.291, 9.944, 14.765], [4.546, 1.831, 19.076], [5.357, 3.499, 19.365], [6.553, 5.127, 16.459], [6.989, 9.432, 19.736], [-0.009, 4.9, 19.791], [7.125, 2.482, 18.503], [5.276, 7.564, 23.065], [1.775, 2.315, 23.067], [0.024, 8.86, 23.442], [3.716, 0.431, 17.924], [5.959, 10.424, 17.323], [10.101, 8.334, 15.662], [8.775, 0.839, 21.677], [1.828, 8.902, 19.379], [5.274, 8.812, 21.48], [3.68, 6.272, 17.937], [5.769, 6.503, 17.748], [5.276, 6.09, 21.674], [2.225, 6.941, 19.116], [7.023, 8.861, 23.439], [6.263, 1.139, 14.766], [7.025, 3.612, 23.441], [3.32, 10.125, 19.872], [0.022, 3.611, 23.438], [0.025, 4.979, 21.964], [8.776, 7.564, 23.068], [8.776, 6.091, 21.677], [8.492, 0.202, 15.231], [8.683, 3.637, 19.198], [8.378, 4.902, 17.515], [7.371, 3.361, 15.766], [3.475, 6.044, 13.887], [2.714, 7.984, 12.955], [4.696, 3.3, 14.463], [9.194, 7.187, 16.572], [7.044, 4.65, 19.88], [3.656, 4.657, 19.702], [0.973, 2.685, 13.85], [4.802, 4.188, 17.192], [-0.061, 4.35, 15.334], [0.623, 6.204, 18.755], [7.164, 10.258, 14.163], [1.293, 5.129, 16.282], [3.845, 3.152, 16.006], [9.036, 3.852, 16.179], [3.786, 1.475, 16.275], [0.157, 10.206, 19.774], [0.68, 9.698, 12.994], [0.626, 0.894, 15.743]]}, "run_times": ["melt and quench of 2 cells with the learned potential PET-MAD, 64 runs (164 atoms): 2,962 to 7,570 s each on 4 vCPUs (AMD EPYC).", "r²SCAN relaxation, 128 runs (164 atoms): 256 to 1,338 s each on 16 vCPUs (AMD EPYC, Intel Xeon).", "HSE06 single point, 4 runs (164 atoms): 573 to 1,251 s each on 16 vCPUs (AMD EPYC, Intel Xeon)."]}